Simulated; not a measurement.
{"formula": "C12H14HgN6S2", "space_group": "P-1", "property": "electric field gradients and quadrupole couplings", "method": {"name": "r²SCAN+rVV10", "program": "dft", "known_error": "These runs use's own PAW data, which differ from the ground state's."}, "notes": ["The gradients are for atoms at rest. Vzz is the tensor's principal value of largest size. A coupling is the size of eQVzz/h, for the isotope's tabulated quadrupole moment Q (Stone, IAEA, INDC(NDS)-0833, 2021). A site's number counts its element's sites in the structure's order.", "Spin–orbit coupling is left out, which can move the gradients at and beside Hg. In our tests it moved some heavy elements' by next to nothing, and Bi's in Bi₂Se₃ by over half.", "We haven't compared a gradient at Hg with measurement, so the known error doesn't cover it.", "Our tests had no ²H, and no ¹⁴N in a molecule. Where water or a CH₃, NH₃ or NH₄ group turns, a measured coupling is an average, and can be far smaller.", "The remaining notes are on the crystal's structure and ground state.", "In a crystal of molecules, the gap in r²SCAN+rVV10 was typically 35 to 45% narrower than by G₀W₀ in our tests."], "caution": "Some of these results are doubtful; see the notes after them.", "structure": {"cell": {"a": 7.399, "b": 10.268, "c": 11.636, "alpha": 65.09, "beta": 71.48, "gamma": 91.47}, "sites": [["Hg", "2i", 0.144, 0.243, 0.4067], ["C", "2i", 0.0994, 0.1572, 0.1852], ["C", "2i", 0.1637, 0.1741, 0.748], ["C", "2i", 0.2007, 0.3271, 0.6427], ["C", "2i", 0.2398, 0.5075, 0.4436], ["C", "2i", 0.2441, 0.4552, 0.6476], ["C", "2i", 0.2389, 0.5653, 0.0063], ["C", "2i", 0.2539, 0.5803, 0.3052], ["C", "2i", 0.2628, 0.4849, 0.7575], ["C", "2i", 0.2507, 0.6071, 0.1114], ["C", "2i", 0.2855, 0.7457, 0.1001], ["C", "2i", 0.3187, 0.8912, 0.984], ["C", "2i", 0.383, 0.9943, 0.3621], ["N", "2i", 0.2004, 0.1754, 0.0775], ["N", "2i", 0.1975, 0.362, 0.5151], ["N", "2i", 0.232, 0.5059, 0.2392], ["N", "2i", 0.2681, 0.5666, 0.5214], ["N", "2i", 0.2884, 0.7257, 0.2237], ["N", "2i", 0.3185, 0.8799, 0.3773], ["H", "2i", 0.0234, 0.1151, 0.7681], ["H", "2i", 0.1425, 0.4603, 0.0527], ["H", "2i", 0.1647, 0.5572, 0.7772], ["H", "2i", 0.1647, 0.17, 0.843], ["H", "2i", 0.2732, 0.9736, 0.0176], ["H", "2i", 0.2291, 0.3839, 0.8511], ["H", "2i", 0.2747, 0.1158, 0.7152], ["H", "2i", 0.1864, 0.6479, 0.9348], ["H", "2i", 0.2982, 0.6771, 0.4892], ["H", "2i", 0.3055, 0.8039, 0.2542], ["H", "2i", 0.2377, 0.8857, 0.9219], ["H", "2i", 0.3812, 0.5551, 0.9473], ["H", "2i", 0.4102, 0.5385, 0.7305], ["H", "2i", 0.4724, 0.9268, 0.9192], ["S", "2i", 0.0592, 0.8733, 0.6638], ["S", "2i", 0.4769, 0.1523, 0.3398]], "relaxed_in": "r²SCAN+rVV10", "starting_structure": "a measured one from the Crystallography Open Database"}, "values": {"sites": {"Hg": {"Vzz_1e21_V_per_m2": -36.5, "asymmetry": 0.57, "Vzz_axis": "towards a neighbouring N", "isotope": "201Hg", "quadrupole_coupling_size_MHz": 342, "highest_NQR_line_MHz": 180}, "C1": {"Vzz_1e21_V_per_m2": -3.16, "asymmetry": 0.04}, "C2": {"Vzz_1e21_V_per_m2": 0.99, "asymmetry": 0.3}, "C3": {"Vzz_1e21_V_per_m2": -2.19, "asymmetry": 0.15}, "C4": {"Vzz_1e21_V_per_m2": -1.29, "asymmetry": 0.05}, "C5": {"Vzz_1e21_V_per_m2": -2.42, "asymmetry": 0.46}, "C6": {"Vzz_1e21_V_per_m2": 0.77, "asymmetry": 0.37}, "C7": {"Vzz_1e21_V_per_m2": -1.04, "asymmetry": 0.8}, "C8": {"Vzz_1e21_V_per_m2": 1.12, "asymmetry": 0.51}, "C9": {"Vzz_1e21_V_per_m2": -1.9, "asymmetry": 0.25}, "C10": {"Vzz_1e21_V_per_m2": -2.5, "asymmetry": 0.28}, "C11": {"Vzz_1e21_V_per_m2": 1.11, "asymmetry": 0.28}, "C12": {"Vzz_1e21_V_per_m2": -3.81, "asymmetry": 0.07}, "N1": {"Vzz_1e21_V_per_m2": -7.0, "asymmetry": 0.34, "isotope": "14N", "quadrupole_coupling_size_MHz": 3.46, "highest_NQR_line_MHz": 2.89}, "N2": {"Vzz_1e21_V_per_m2": 3.39, "asymmetry": 0.18, "isotope": "14N", "quadrupole_coupling_size_MHz": 1.68, "highest_NQR_line_MHz": 1.33}, "N3": {"Vzz_1e21_V_per_m2": -5.46, "asymmetry": 0.38, "isotope": "14N", "quadrupole_coupling_size_MHz": 2.7, "highest_NQR_line_MHz": 2.28}, "N4": {"Vzz_1e21_V_per_m2": -4.48, "asymmetry": 0.48, "isotope": "14N", "quadrupole_coupling_size_MHz": 2.21, "highest_NQR_line_MHz": 1.93}, "N5": {"Vzz_1e21_V_per_m2": -4.39, "asymmetry": 0.45, "isotope": "14N", "quadrupole_coupling_size_MHz": 2.17, "highest_NQR_line_MHz": 1.87}, "N6": {"Vzz_1e21_V_per_m2": -4.63, "asymmetry": 0.34, "isotope": "14N", "quadrupole_coupling_size_MHz": 2.29, "highest_NQR_line_MHz": 1.91}, "H1": {"Vzz_1e21_V_per_m2": 2.67, "asymmetry": 0.03, "isotope": "2H", "quadrupole_coupling_size_MHz": 0.185, "highest_NQR_line_MHz": 0.14}, "H2": {"Vzz_1e21_V_per_m2": 2.71, "asymmetry": 0.04, "isotope": "2H", "quadrupole_coupling_size_MHz": 0.187, "highest_NQR_line_MHz": 0.142}, "H3": {"Vzz_1e21_V_per_m2": 2.65, "asymmetry": 0.04, "isotope": "2H", "quadrupole_coupling_size_MHz": 0.183, "highest_NQR_line_MHz": 0.139}, "H4": {"Vzz_1e21_V_per_m2": 2.65, "asymmetry": 0.04, "isotope": "2H", "quadrupole_coupling_size_MHz": 0.183, "highest_NQR_line_MHz": 0.139}, "H5": {"Vzz_1e21_V_per_m2": 2.58, "asymmetry": 0.05, "isotope": "2H", "quadrupole_coupling_size_MHz": 0.179, "highest_NQR_line_MHz": 0.136}, "H6": {"Vzz_1e21_V_per_m2": 2.61, "asymmetry": 0.05, "isotope": "2H", "quadrupole_coupling_size_MHz": 0.18, "highest_NQR_line_MHz": 0.137}, "H7": {"Vzz_1e21_V_per_m2": 2.64, "asymmetry": 0.04, "isotope": "2H", "quadrupole_coupling_size_MHz": 0.182, "highest_NQR_line_MHz": 0.138}, "H8": {"Vzz_1e21_V_per_m2": 2.69, "asymmetry": 0.05, "isotope": "2H", "quadrupole_coupling_size_MHz": 0.186, "highest_NQR_line_MHz": 0.142}, "H9": {"Vzz_1e21_V_per_m2": 2.77, "asymmetry": 0.17, "isotope": "2H", "quadrupole_coupling_size_MHz": 0.191, "highest_NQR_line_MHz": 0.151}, "H10": {"Vzz_1e21_V_per_m2": 2.85, "asymmetry": 0.16, "isotope": "2H", "quadrupole_coupling_size_MHz": 0.197, "highest_NQR_line_MHz": 0.156}, "H11": {"Vzz_1e21_V_per_m2": 2.7, "asymmetry": 0.05, "isotope": "2H", "quadrupole_coupling_size_MHz": 0.186, "highest_NQR_line_MHz": 0.142}, "H12": {"Vzz_1e21_V_per_m2": 2.65, "asymmetry": 0.04, "isotope": "2H", "quadrupole_coupling_size_MHz": 0.183, "highest_NQR_line_MHz": 0.139}, "H13": {"Vzz_1e21_V_per_m2": 2.66, "asymmetry": 0.04, "isotope": "2H", "quadrupole_coupling_size_MHz": 0.184, "highest_NQR_line_MHz": 0.14}, "H14": {"Vzz_1e21_V_per_m2": 2.63, "asymmetry": 0.02, "isotope": "2H", "quadrupole_coupling_size_MHz": 0.182, "highest_NQR_line_MHz": 0.137}, "S1": {"Vzz_1e21_V_per_m2": 20.0, "asymmetry": 0.97, "isotope": "33S", "quadrupole_coupling_size_MHz": 33.6, "highest_NQR_line_MHz": 19.2}, "S2": {"Vzz_1e21_V_per_m2": 19.7, "asymmetry": 0.53, "isotope": "33S", "quadrupole_coupling_size_MHz": 33.1, "highest_NQR_line_MHz": 17.3}}}, "ground_state": {"method": "r²SCAN+rVV10", "program": "dft", "energy_above_hull_meV_per_atom": 177, "magnetic_order": "none"}, "notes_on_the_results": {"notes": ["Where the asymmetry is near 1, Vzz's sign and axis say little.", "The remaining notes are on the crystal's structure and ground state.", "The crystal's relaxation moved far from the starting structure.", "Its volume ends 7% smaller than in the measured structure from which it began. The calculation leaves out thermal and zero-point expansion."]}, "run_times": {"this_property": ["r²SCAN+rVV10 single point with electric field gradients (70 atoms, 72 k-points): 1.7 min on 4 vCPUs (Intel Xeon)."]}}